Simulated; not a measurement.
{"formula": "HfAu", "space_group": "P4/nmm", "property": "relaxed structure and ground state", "method": {"name": "r²SCAN0", "program": "dft", "in_general": "The crystal is relaxed with density functional theory in a plane-wave PAW code, using r²SCAN0, a hybrid of r²SCAN with a quarter of exact exchange, with spin. DFT starts from a learned potential's guess (PET-MAD or PET-OMat) where that lies near the starting structure, and from the starting structure too where the guess goes far. A few collinear magnetic orders are tried wherever a moment survives, and the relaxation keeps the starting symmetry unless such an order lowers it. All this is at 0 K, for perfectly ordered crystals, without zero-point energy, spin–orbit coupling, a Hubbard U or long-range dispersion forces. Here r²SCAN relaxes each crystal first and searches its magnetic orders. r²SCAN0 then relaxes it again on a coarser k-mesh, and its energy is corrected to the usual mesh by the change that r²SCAN shows between the two. In HSE06, where we tested it, that leaves an error of about 2 meV per atom in an insulator, and up to 20 in a metal. Where both functionals give a crystal no moments and a gap of over 0.15 eV, and r²SCAN shows that the coarser mesh displaces its structure, that is corrected in the same way."}, "notes": ["r²SCAN0 began from r²SCAN's result, and ran on a coarser k-mesh. Its energy is corrected to the usual mesh by the change that r²SCAN shows between the two, which in a metal leaves it uncertain by 5 to 20 meV per atom."], "structure": {"origin_choice": 2, "cell": {"a": 3.479, "c": 6.35}, "sites": [["Hf", "2c", 0.25, 0.25, 0.1492], ["Au", "2c", 0.25, 0.25, 0.6256]], "relaxed_in": "r²SCAN0", "starting_structure": "a calculated one from the Materials Project", "before_relaxation": {"space_group": "P4/nmm", "origin_choice": 2, "cell": {"a": 3.484, "c": 6.321}, "sites": [["Hf", "2c", 0.25, 0.25, 0.1484], ["Au", "2c", 0.25, 0.25, 0.6286]]}}, "values": {"volume_Å3_per_atom": 19.22, "density_g_per_cm3": 16.22, "formation_energy_eV_per_atom": -0.598, "band_gap_eV": 0.0, "magnetic_order": "none"}, "notes_on_the_results": {"notes": ["Relaxed HfAu: space group P4/nmm, 4 atoms in the primitive cell, 19.22 Å³ per atom, 16.22 g/cm³", "Neighbours: Hf has 6 Au (4 at 2.85, 1 at 3.03 and 1 at 3.32 Å) and 8 Hf (4 at 3.10 and 4 at 3.48 Å). Au has 6 Hf (4 at 2.85, 1 at 3.03 and 1 at 3.32 Å) and 4 Au at 2.93 Å.", "Formation energy: −0.598 eV per atom, from hcp Hf (space group P6_3/mmc) and fcc Au (space group Fm-3m).", "Magnetism: no moments. No lower state with moments came from a search in r²SCAN.", "r²SCAN had relaxed the crystal to 19.28 Å³ per atom.", "Band gap (r²SCAN0): none, so it is a metal."]}, "run_times": {"this_calculation": ["r²SCAN single point, 6 runs (4 atoms): from 4 s (392 k-points, light settings) to 13 s (2,744 k-points) on 4 vCPUs, summing to 38 s.", "r²SCAN relaxation (4 atoms, 486 k-points, 6 steps): 8 s on 4 vCPUs (Intel Xeon).", "r²SCAN relaxation (4 atoms, 2,744 k-points, 4 steps): 22 s on 16 vCPUs (Intel Xeon).", "r²SCAN0 relaxation (4 atoms, 405 k-points, 6 steps): 5.4 min on 16 vCPUs (Intel Xeon).", "Together these used 95 vCPU-minutes."]}}